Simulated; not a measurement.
{"formula": "C10H10Cl2N2S2Zn", "space_group": "C2/c", "property": "effective masses", "method": {"name": "r²SCAN+rVV10 without spin–orbit coupling or phonons, as the bare bands' conductivity masses, averaged over each edge's carriers at 300 K", "program": "The DFT code and BoltzTraP2 26.3.1"}, "notes": ["A carrier's mass is the harmonic mean over directions.", "The distance to the next band is the least at one k-point, among the states within 0.1 eV of the edge.", "Values are capped at 50 mₑ. A heavier mass is only rough, and the interpolation's noise can make it far too light.", "Coordinates of k are in the reciprocal axes of the conventional cell.", "The remaining notes are on the crystal's structure and ground state.", "In a crystal of molecules, the gap in r²SCAN+rVV10 was typically 35 to 45% narrower than by G₀W₀ in our tests."], "values": {"electron_mass_mₑ": 5.2, "electron_masses_by_direction_mₑ": {"at 21° from the normal to the bc plane": 4.3, "along b": 4.6, "at 6° from [10−1]": 7.8}, "electron_density_of_states_mass_mₑ": 6.1, "effective_density_of_conduction_states_at_300_K_per_cm3": 3.8e+20, "conduction_bottom_at": "zone-boundary point k = (0, 1, 0)", "distance_to_the_next_conduction_band_eV": 0.0, "hole_mass_mₑ": 4.5, "hole_masses_by_direction_mₑ": {"at 20° from [101]": 2.5, "at 2° from [10−1]": 3.6, "along b": "over 50"}, "hole_density_of_states_mass_mₑ": 7.0, "effective_density_of_valence_states_at_300_K_per_cm3": 4.6e+20, "valence_top_at": "near k = (0.5, 0, −0.48)", "distance_to_the_next_valence_band_eV": 0.0}, "structure": {"cell": {"a": 9.179, "b": 11.3, "c": 13.427, "beta": 111}, "sites": [["N", "8f", 0.1231, 0.1949, 0.3775], ["H", "8f", 0.0397, 0.1877, 0.049], ["H", "8f", 0.0603, 0.4092, 0.0442], ["H", "8f", 0.1134, 0.4704, 0.8863], ["H", "8f", 0.1256, 0.1036, 0.3764], ["H", "8f", 0.216, 0.0701, 0.6928], ["Zn", "4e", 0, 0.8015, 0.25], ["C", "8f", 0.0203, 0.368, 0.4243], ["C", "8f", 0.0272, 0.2469, 0.4204], ["C", "8f", 0.1159, 0.4338, 0.3841], ["C", "8f", 0.2125, 0.3785, 0.3399], ["C", "8f", 0.2164, 0.2548, 0.3355], ["S", "8f", 0.1753, 0.3289, 0.7192], ["Cl", "8f", 0.116, 0.0835, 0.8965]], "relaxed_in": "r²SCAN+rVV10", "starting_structure": "a measured one from the Crystallography Open Database"}, "ground_state": {"method": "r²SCAN+rVV10", "program": "dft", "energy_above_hull_meV_per_atom": 202, "magnetic_order": "none"}, "notes_on_the_results": {"notes": ["Holes, whose edge lies at a point near k = (0.5, 0, −0.48): 2.54 mₑ at 20° from [101], 3.65 at 2° from [10−1] and 420 along b, with a harmonic mean of 4.48. Their density-of-states mass, with all bands and valleys, is 6.99 mₑ. At the edge's own wavevector, the next band lies 0.27 eV lower. Among the states within 0.1 eV of the edge, that vertical distance falls to zero.", "The remaining notes are on the crystal's structure and ground state.", "Its volume ends 6% smaller than in the measured structure from which it began. The calculation leaves out thermal and zero-point expansion."], "on_the_method": {"known_error": "We have no test on crystals of molecules or on bands as narrow as its electrons' and holes', whose masses depend strongly on the functional, and whose real carriers often hop as small polarons."}}, "run_times": {"this_property": ["r²SCAN+rVV10 single point with band energies, 7 runs (54 atoms, 18 k-points): from 10 s (bands at 2 k-points) to 53 s (bands at 320 k-points) on 16 vCPUs, summing to 3.5 min.", "BoltzTraP2, band interpolation and Boltzmann transport (54 atoms, 7 bands, 520 irreducible k-points): 13 s on 4 vCPUs (AMD EPYC).", "Together these used 57 vCPU-minutes."]}}